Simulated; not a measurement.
{"formula": "K2LiUTe4", "space_group": "P2/m", "property": "effective masses", "method": {"name": "r²SCAN+rVV10 without spin–orbit coupling or phonons, as the bare bands' conductivity masses, averaged over each edge's carriers at 300 K", "program": "The DFT code and BoltzTraP2 26.3.1"}, "notes": ["A carrier's mass is the harmonic mean over directions.", "The distance to the next band is the least at one k-point, among the states within 0.1 eV of the edge.", "The moments are held in their order, which a real crystal may have lost at 300 K. Another order, even of nearly the same energy, can halve or double a heavy mass.", "Values are capped at 50 mₑ. A heavier mass is only rough, and the interpolation's noise can make it far too light.", "In reality an actinide's 5f bands are much changed by spin–orbit coupling and by correlation, which are left out, so the figures for any edge that is made of them are only a rough guide.", "The remaining notes are on the crystal's structure and ground state.", "A partly filled 5f shell has several states in r²SCAN, and a calculation can end in one that is up to 0.1 eV per atom above the lowest, with another gap and another ranking of the magnetic orders.", "The ground state's moments on uranium are the spins alone, without the orbital moments that spin–orbit coupling brings. The real moments on uranium, and their order, may be quite different, or they may vanish.", "r²SCAN+rVV10 can choose the wrong magnetic order, or give one to a crystal that really has none."], "caution": "Some of these results are doubtful; see the notes after them.", "values": {"electron_mass_mₑ": 3.3, "electron_masses_by_direction_mₑ": {"along b": 1.3, "at 4° from a": 7.3, "at 4° from the normal to the ab plane": "over 50"}, "electron_density_of_states_mass_mₑ": 4.9, "effective_density_of_conduction_states_at_300_K_per_cm3": 2.7e+20, "distance_to_the_next_conduction_band_of_its_spin_eV": 0.05, "hole_mass_mₑ": 2.6, "hole_masses_by_direction_mₑ": {"at 8° from a": 1.4, "at 8° from the normal to the ab plane": 4.3, "along b": 4.6}, "hole_density_of_states_mass_mₑ": 5.5, "effective_density_of_valence_states_at_300_K_per_cm3": 3.3e+20, "distance_to_the_next_valence_band_of_its_spin_eV": 0.01}, "structure": {"cell": {"a": 7.548, "b": 4.536, "c": 8.373, "beta": 107.77}, "sites": [["K", "1a", 0, 0, 0], ["K", "1e", 0.5, 0.5, 0], ["Li", "1f", 0, 0.5, 0.5], ["U", "1g", 0.5, 0, 0.5], ["Te", "2m", 0.2469, 0, 0.7028], ["Te", "2n", 0.2684, 0.5, 0.2956]], "relaxed_in": "r²SCAN+rVV10", "starting_structure": "a calculated one from the Alexandria database"}, "ground_state": {"method": "r²SCAN+rVV10", "program": "dft", "energy_above_hull_meV_per_atom": 75, "magnetic_order": "antiferromagnetic"}, "notes_on_the_results": {"notes": ["Electrons: 1.30 mₑ along b, 7.35 at 4° from a and 59 at 4° from the normal to the ab plane, with a harmonic mean of 3.25. Their density-of-states mass, with all bands and valleys, is 4.92 mₑ. At the edge's own wavevector, the next band of its spin lies 0.27 eV higher. Among the states within 0.1 eV of the edge, that vertical distance falls to about 0.05 eV.", "The gap of these bands, 0.47 eV, is well under HSE06's, 1.03, so their edges may be other states than the real ones, or have other shapes.", "The magnetic cell is twice as large as the crystal's primitive cell. That folds the bands, so the next band can be the same one, brought from another wavevector.", "The remaining notes are on the crystal's structure and ground state.", "In r²SCAN+rVV10, a gap as narrow as this crystal's is often half the real one, or less."], "on_the_method": {"known_error": "We have no test on magnets or on bands as narrow as its electrons', whose masses depend strongly on the functional, and whose real carriers often hop as small polarons."}}, "run_times": {"this_property": ["r²SCAN+rVV10 single point with band energies, 7 runs (16 atoms, 72 k-points, spin-polarised): from 24 s (bands at 16 k-points) to 2.5 min (bands at 320 k-points) on 16 vCPUs (Intel Xeon), summing to 9.4 min.", "BoltzTraP2, band interpolation and Boltzmann transport (16 atoms, 18 bands, 550 irreducible k-points): 24 s on 4 vCPUs (AMD EPYC).", "Together these used 2.5 vCPU-hours."]}}